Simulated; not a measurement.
{"formula": "Bi2SnSe4", "space_group": "R-3m", "property": "Seebeck coefficient against doping and temperature", "of": {"carriers": "electrons"}, "method": {"name": "Boltzmann equation at a constant relaxation time, on r²SCAN's bands with spin–orbit coupling and without rVV10", "program": "The DFT code and BoltzTraP2 26.3.1", "known_error": "In our tests on six undoped semimetals at 300 K, it had the wrong sign in four, and missed the measured coefficients by 9 to 177 μV/K. In later tests with the DFT code on ScAs and WSi₂, whose bands overlap by over 1 eV, it had the right signs, and missed their small coefficients by up to 7 μV/K. In our tests on 18 doped crystals with gaps under 1 eV in r²SCAN, it missed 76 measured coefficients by 24 μV/K in the median, and nine in ten by under 100. Our checks add no k-points between the lines that a note describes, so a value can occasionally be off by several times what they show, above all where many bands cross near an edge, as in a supercell."}, "notes": ["Each mass is that of one parabolic band with as many electrons and the same conductivity or Seebeck coefficient. Those are of the electrons alone, and count the undoped crystal's own among them.", "The values without an axis are for grains of all orientations side by side.", "While one sign of carrier conducts, the coefficient depends on how the relaxation time changes with energy, and not on its length. The second set of values has scattering in proportion to the density of states, which in doped crystals missed measurements by more, nearly always falling short, and sometimes had the wrong sign.", "Doping only moves the Fermi level in the static crystal's bands, which is crude at 10²¹ per cm³. Phonon drag and polarons are left out, and whether the crystal can be so doped or so heated isn't calculated.", "The remaining notes are on the crystal's structure and ground state.", "The ground state's two gaps alone don't show whether spin–orbit coupling has inverted the bands.", "Without spin–orbit coupling, the gap in r²SCAN+rVV10 of a compound of Pb, Bi or Po can be far wider than the real one, as it is in PbTe and Bi₂Te₃.", "With spin–orbit coupling a gap in r²SCAN+rVV10 is usually too narrow, unless the bands are inverted, so it needn't be nearer the real one than the gap without."], "caution": "Some of these results are doubtful; see the notes after them.", "values": {"net_doping_per_cm3": [1e+18, 1e+19, 1e+20, 1e+21], "seebeck_coefficient_microvolt_per_K": {"300 K": [-101, -108, -44, null], "600 K": [44, -37, -86, null], "900 K": [55, 32, -89, null]}, "seebeck_coefficient_with_scattering_by_density_of_states_microvolt_per_K": {"300 K": [-133, -33, 5, null], "600 K": [-80, -63, -4, null], "900 K": [-56, -53, -25, null]}, "seebeck_coefficient_by_axis_microvolt_per_K": {"a": {"300 K": [-140, -112, -46, null], "600 K": [-18, -80, -89, null], "900 K": [-2, -22, -102, null]}, "c": {"300 K": [89, -78, 19, null], "600 K": [298, 224, -12, null], "900 K": [308, 299, 97, null]}}, "conductivity_over_relaxation_time_1e18_per_ohm_m_s": {"300 K": [0.3, 1.3, 6.5, null], "600 K": [1.7, 1.9, 6.0, null], "900 K": [4.2, 4.3, 6.2, null]}, "conductivity_over_relaxation_time_by_axis_1e18_per_ohm_m_s": {"a": {"300 K": [0.37, 1.8, 9.3, null], "600 K": [2.1, 2.5, 8.6, null], "900 K": [5.2, 5.3, 8.6, null]}, "c": {"300 K": [0.15, 0.43, 0.72, null], "600 K": [1.0, 0.82, 0.77, null], "900 K": [2.3, 2.1, 1.3, null]}}, "undoped_seebeck_coefficient_microvolt_per_K": {"300 K": 9, "600 K": 54, "900 K": 58}, "undoped_seebeck_coefficient_with_scattering_by_density_of_states_microvolt_per_K": {"300 K": -162, "600 K": -82, "900 K": -57}, "undoped_seebeck_coefficient_by_axis_microvolt_per_K": {"a": {"300 K": -61, "600 K": -9, "900 K": 0}, "c": {"300 K": 249, "600 K": 304, "900 K": 309}}, "undoped_conductivity_over_relaxation_time_1e18_per_ohm_m_s": {"300 K": 0.24, "600 K": 1.7, "900 K": 4.2}, "undoped_conductivity_over_relaxation_time_by_axis_1e18_per_ohm_m_s": {"a": {"300 K": 0.28, "600 K": 2.1, "900 K": 5.2}, "c": {"300 K": 0.16, "600 K": 1.0, "900 K": 2.4}}, "undoped_carriers_of_each_sign_per_cm3": {"300 K": 9.2e+17, "600 K": 1.1e+19, "900 K": 3.9e+19}, "fermi_level_above_the_conduction_band_bottom_eV": {"300 K": [0.01, 0.09, 0.26, null], "600 K": [0.05, 0.08, 0.24, null], "900 K": [0.1, 0.11, 0.22, null]}, "conductivity_mass_in_electron_masses": {"300 K": [0.17, 0.21, 0.44, null], "600 K": [0.28, 0.3, 0.47, null], "900 K": [0.42, 0.43, 0.53, null]}, "seebeck_mass_in_electron_masses": {"300 K": [0.15, 0.19, 0.32, null], "600 K": [0.23, 0.24, 0.34, null], "900 K": [0.32, 0.32, 0.38, null]}, "highest_power_factor_over_relaxation_time_1e10_W_per_m_K2_s": {"300 K": 1.6, "600 K": 5.9, "900 K": 18}, "doping_at_that_power_factor_per_cm3": {"300 K": 2e+19, "600 K": 5e+20, "900 K": 6e+20}, "seebeck_coefficient_at_that_power_factor_microvolt_per_K": {"300 K": -87, "600 K": -56, "900 K": -93}, "with_a_coefficient_of_at_least_100_microvolt_per_K": {"highest_power_factor_over_relaxation_time_1e10_W_per_m_K2_s": {"300 K": 1.6, "600 K": 4.0}, "doping_at_that_power_factor_per_cm3": {"300 K": 1e+19, "600 K": 5e+19}, "seebeck_coefficient_at_that_power_factor_microvolt_per_K": {"300 K": -101, "600 K": -101}}, "gap_of_these_bands_eV": 0.1}, "structure": {"cell": {"a": 4.168, "c": 39.7}, "sites": [["Bi", "6c", 0, 0, 0.4265], ["Sn", "3a", 0, 0, 0], ["Se", "6c", 0, 0, 0.1318], ["Se", "6c", 0, 0, 0.2892]], "relaxed_in": "r²SCAN+rVV10", "starting_structure": "a calculated one, made by putting other elements into a structure from the Materials Project or the Crystallography Open Database and relaxing it with the learned potential PET-OMat"}, "ground_state": {"method": "r²SCAN+rVV10", "program": "dft", "energy_above_hull_meV_per_atom": 10, "magnetic_order": "none"}, "notes_on_the_results": {"notes": ["The undoped crystal's own electrons and holes change the coefficient by 10 μV/K or more up to 10¹⁸ per cm³ at 300 K, up to 10¹⁹ at 600 K and up to 10²⁰ at 900 K, and the second set's often at heavier doping and lower temperature too. Those values, of which some even have their sign reversed, hang on the gap, and on giving electrons and holes the same relaxation time. r²SCAN usually makes a gap too narrow. HSE06 gives these bands a gap of 0.20 eV.", "The bands have a gap of 0.10 eV, against a gap of 0.60 eV without spin–orbit coupling. A narrow gap or an overlap can change much with the method, and these results with it.", "The sums count the calculated bands' states within 1.2 eV of the band edges, with BoltzTraP2's limit on the Fermi function's argument (fd._FD_XMAX) set to 60. For the second set, our script finds the mean squared velocity at each energy in bins of 0.005 meV, on up to eight randomly shifted k-meshes.", "BoltzTraP2 interpolated the bands from 3,206 k-points that symmetry leaves distinct, and misses further points near the edges by about 1 meV. The crystal's lattice planes lie up to 13.2 Å apart, so each k-point near a band edge was put on a line of 16 across the zone, at right angles to those planes. As a check, the sums were repeated with lines of half as many, and with a Fourier series that is smoother from one line to the next, and on a coarser mesh of the interpolated bands, each time with other random shifts. That changes the given tables of Seebeck coefficients and conductivities by 1% or less, with a coefficient's size taken as at least 86 μV/K and at most 500.", "The undoped values hang on the gap, and the coefficient above all on the assumption that electrons and holes have the same relaxation time. At 300, 600 and 900 K the two sets disagree even in its sign, so the bands alone don't settle it.", "A null Seebeck coefficient at one doping is where the Fermi level would lie over 0.5 eV beyond the gap, which wasn't calculated.", "The highest power factor is sought among the dopings of 10¹⁷ to 10²¹ per cm³ that give the coefficient the carriers' own sign, and leave the Fermi level within 0.5 eV of the gap. At 600 and 900 K it is still rising at one of those limits. At 300, 600 and 900 K its coefficient is under 100 μV/K in size, so the carriers' own conduction of heat would leave a poor thermoelectric."]}, "run_times": {"this_property": ["r²SCAN single point, 2 runs (7 atoms): 8 s (64 k-points) and 8 s (196 k-points) on 4 vCPUs (AMD EPYC).", "r²SCAN single point with band energies, 3 runs (7 atoms, 128 k-points): from 11 s (bands at 7 k-points) to 21 s (bands at 89 k-points) on 4 vCPUs (AMD EPYC), summing to 45 s.", "r²SCAN+SOC single point with band energies, 4 runs (7 atoms, 98 k-points): from 10 s (bands at 12 k-points) to 40 s (bands at 262 k-points) on 16 vCPUs (AMD EPYC), summing to 88 s.", "r²SCAN+SOC single point with band energies, 12 runs (7 atoms, 98 k-points): from 98 s to 5.8 min (both of those: bands at 231 k-points) on 4 vCPUs (Intel Xeon), summing to 52 min.", "BoltzTraP2, band interpolation and Boltzmann transport, 4 runs (7 atoms, 5 bands): from 41 s (1,614 irreducible k-points) to 99 s (3,206 irreducible k-points) on 4 vCPUs (Intel Xeon), summing to 5.1 min.", "Together these used 4.3 vCPU-hours."]}}